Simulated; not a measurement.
{"formula": "MnFeCoSi", "space_group": "F-43m", "property": "orbital make-up of the electronic states", "method": {"name": "r²SCAN, with Löwdin's projections of the states", "program": "our DFT code", "known_error": "In our tests on 61 crystals, our DFT code and VASP agreed within 0.05 eV on a centre and 1 point on a share nine times in ten, but another choice of orbitals often changes a share by 10 to 60% of itself, and typically moves a centre by 0.1 eV, or by 0.3 for an early metal's d and 0.7 for a metal's p."}, "notes": ["Our DFT code projects the states on free atoms' orbitals, made orthogonal by Löwdin's method, and our own script averages over energy, so counts and shares are approximate.", "A shell's centre is the mean energy of the middle 80% of its filled states, over all its element's atoms, and its marks are the means around their 10% and 90% points. Its count includes its share of the bonds, so a formally empty shell has one too.", "Energies are from the Fermi level, and states are counted down to −12 eV, or −17 for Si 3p. A shell may have gaps between its marks, so its centre is a mean and needn't be a level. Weight in a distant band can pull a mark far out, and the centre too.", "Densities of states are of both spins, and are converged to about 5%, except beside narrow peaks and in dips. Those at the Fermi level are averaged over about 0.1 eV, so beside a steep edge they take in its tail.", "The rest of the states lies in shells that aren't named, such as most elements' outer s, or in no orbital, as between the atoms. Most metals' empty p shells aren't projected on, so their neighbours' counts and shares take in part of that weight.", "The remaining notes are on the crystal's structure and ground state.", "r²SCAN puts the magnetic metals Cr, Fe and Co too low in energy beside many of their compounds, so one that has been made can seem unstable, most of all where that element is among its competing phases.", "r²SCAN can give a metal moments that are too large, or that the real one lacks, and can choose the wrong order."], "values": {"filled_shells": {"Mn 3d": {"electrons_per_atom": 5.8, "centre_eV": -2.49, "lower_mark_eV": -4.9, "upper_mark_eV": -0.9}, "Fe 3d": {"electrons_per_atom": 7.1, "centre_eV": -1.77, "lower_mark_eV": -4.3, "upper_mark_eV": -0.5}, "Co 3d": {"electrons_per_atom": 8.0, "centre_eV": -2.15, "lower_mark_eV": -4.4, "upper_mark_eV": -0.8}, "Si 3p": {"electrons_per_atom": 3.2, "centre_eV": -4.67, "lower_mark_eV": -6.7, "upper_mark_eV": -1.9}}, "states_at_the_fermi_level_per_eV_per_atom": 0.3, "mean_states_per_eV_per_atom_in_ranges_from_the_fermi_level": {"−1.5 to 0 eV": 1.52, "−0.3 to 0 eV": 0.57, "0 to 0.3 eV": 0.45, "0 to 1.5 eV": 0.29}, "shares_at_the_fermi_level_percent": {"Fe 3d": 48, "Mn 3d": 24, "Co 3d": 19, "Si 3p": 6, "the rest": 3}, "states_at_the_fermi_level_per_eV_per_atom_of_its_element": {"Mn 3d": 0.3, "Fe 3d": 0.58, "Co 3d": 0.22, "Si 3p": 0.071}}, "structure": {"cell": {"a": 5.563}, "sites": [["Mn", "4a", 0, 0, 0], ["Fe", "4c", 0.25, 0.25, 0.25], ["Co", "4d", 0.75, 0.75, 0.75], ["Si", "4b", 0.5, 0.5, 0.5]], "relaxed_in": "r²SCAN", "starting_structure": "a calculated one from the Materials Cloud three-dimensional crystals database, as copied in the data set Massive Atomic Diversity"}, "ground_state": {"method": "r²SCAN", "program": "our DFT code", "energy_above_hull_meV_per_atom": 71, "magnetic_order": "ferromagnetic"}, "notes_on_the_results": {"notes": ["Within 1.5 eV of the Fermi level the density of states, per eV and atom and averaged over about 0.1 eV, is highest (3.00) at −1.10 eV. It stays above half of that from −1.53 to −0.93 eV. Within 1.5 eV of the Fermi level it is lowest (0.19) at +1.30 eV."]}, "run_times": {"this_property": ["Our DFT code, r²SCAN single point with density of states (4 atoms, 11×11×11 k-mesh, 20×20×20 k-mesh for the density of states, spin-polarised): 21 s on 4 vCPUs (AMD EPYC)."]}}